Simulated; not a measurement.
{"formula": "CoNi14Ga", "space_group": "Amm2", "property": "plasma frequency and Fermi velocity", "method": {"name": "r²SCAN", "program": "The DFT code and BoltzTraP2 26.3.1", "known_error": "In our tests on 28 metals, its plasma frequencies missed the measured ones by 13% in the median and were mostly too high, most of all in the magnets Fe and FeSn, at 1.7 and 2.6 times the measured."}, "notes": ["BoltzTraP2 interpolated the bands from 3726 irreducible k-points. The sums over the Fermi surface are at 300 K, without spin–orbit coupling. The plasma frequency is Drude's, unscreened. All electrons are taken to have one mean free path λ, which isn't calculated. Correlations that make electrons heavier are left out.", "These are the figures of the magnetic order that is given, and can change much with that order.", "The remaining notes are on the crystal's structure and ground state.", "r²SCAN puts the magnetic metals Cr, Fe and Co too low in energy beside many of their compounds, so one that has been made can seem unstable, most of all where that element is among its competing phases.", "r²SCAN can give a metal moments that are too large, or that the real one lacks, and can choose the wrong order."], "structure": {"cell": {"a": 8.086, "b": 4.94, "c": 8.555}, "sites": [["Co", "2a", 0, 0, 0], ["Ni", "2b", 0.5, 0, 0.1692], ["Ni", "2b", 0.5, 0, 0.6699], ["Ni", "4c", 0.2501, 0, 0.837], ["Ni", "4c", 0.2518, 0, 0.3362], ["Ni", "4d", 0, 0.249, 0.7515], ["Ni", "4e", 0.5, 0.2501, 0.4188], ["Ni", "8f", 0.2506, 0.2485, 0.0865], ["Ga", "2a", 0, 0, 0.5014]], "relaxed_in": "r²SCAN", "starting_structure": "a calculated one from the Alexandria database"}, "values": {"plasma_frequency_eV": 4.94, "rms_fermi_velocity_1e5_m_per_s": 2.99, "resistivity_times_mean_free_path_1e-16_ohm_m2": 8.52, "lowest_plasma_frequency_eV": 4.59, "highest_plasma_frequency_eV": 5.12, "resistivity_times_mean_free_path_along_best_axis_1e-16_ohm_m2": 7.43, "resistivity_times_mean_free_path_along_worst_axis_1e-16_ohm_m2": 11.3, "spin_polarisation_of_current_percent": 60}, "ground_state": {"method": "r²SCAN", "program": "dft", "energy_above_hull_meV_per_atom": 42, "magnetic_order": "ferromagnetic"}, "notes_on_the_results": {"notes": ["The plasma frequency is 5.12 eV along c, 5.10 along b and 4.59 along a, with a root mean square of 4.94.", "The resistivity times λ is 7.43 × 10⁻¹⁶ Ω m² along c, 7.76 along b and 11.3 along a, with a harmonic mean of 8.52.", "The mean plasma frequency is 4.42 eV for the majority spin and 2.22 eV for the minority spin, which add in squares. In these sums the two spins have 0.17 and 0.94 states per eV and atom, with root-mean-square velocities of 6.82 and 1.46 × 10⁵ m/s. With one relaxation time, the current's spin polarisation is 60%, in favour of the majority spin."]}, "run_times": {"this_property": ["r²SCAN single point with band energies, 33 runs (16 atoms, 1,372 k-points, spin-polarised): from 1.7 min (bands at 160 k-points) to 7.4 min (bands at 266 k-points) on 16 vCPUs, summing to 2.5 h.", "BoltzTraP2, band interpolation and Boltzmann transport, 4 runs (16 atoms): from 26 s (28 bands, 545 irreducible k-points) to 43 s (28 bands, 1,379 irreducible k-points) on 4 vCPUs, summing to 2.0 min.", "BoltzTraP2, band interpolation and Boltzmann transport (16 atoms, 28 bands, 3,726 irreducible k-points): 67 s on 32 vCPUs (AMD EPYC).", "Together these used 41 vCPU-hours."]}}